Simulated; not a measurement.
{"formula": "NaAsTeO5", "space_group": "P-1", "property": "electric field gradients and quadrupole couplings", "method": {"name": "r²SCAN", "program": "dft", "known_error": "In our tests on 74 crystals, 83 quadrupole couplings of various elements lay typically 10% from the measured ones, and within 25% four times in five, though small ones can be far off."}, "notes": ["The gradients are for atoms at rest. Vzz is the tensor's principal value of largest size. A coupling is the size of eQVzz/h, for the isotope's tabulated quadrupole moment Q (Stone, IAEA, INDC(NDS)-0833, 2021). A site's number counts its element's sites in the structure's order.", "Spin–orbit coupling is left out, which can move the gradients at and beside Te. In our tests it moved some heavy elements' by next to nothing, and Bi's in Bi₂Se₃ by over half.", "The remaining notes are on the crystal's structure and ground state.", "The gap in r²SCAN is typically 20 to 30% too narrow, by our tests."], "caution": "Some of these results are doubtful; see the notes after them.", "structure": {"cell": {"a": 5.858, "b": 6.69, "c": 7.114, "alpha": 100.61, "beta": 108.24, "gamma": 111.82}, "sites": [["Na", "2i", 0.1716, 0.3708, 0.1419], ["As", "2i", 0.1764, 0.3618, 0.6823], ["Te", "2i", 0.3982, 0.957, 0.7562], ["O", "2i", 0.0305, 0.2049, 0.4191], ["O", "2i", 0.0479, 0.6562, 0.2206], ["O", "2i", 0.2617, 0.9158, 0.9666], ["O", "2i", 0.3909, 0.6295, 0.7033], ["O", "2i", 0.4053, 0.2788, 0.8139]], "relaxed_in": "r²SCAN", "starting_structure": "a guess, made by putting other elements into another crystal's structure, and relaxing or resizing it with learned potentials"}, "values": {"sites": {"Na": {"Vzz_1e21_V_per_m2": -0.74, "asymmetry": 0.91, "isotope": "23Na", "quadrupole_coupling_size_MHz": 1.87, "highest_NQR_line_MHz": 1.05}, "As": {"Vzz_1e21_V_per_m2": -8.89, "asymmetry": 0.22, "Vzz_axis": "towards a neighbouring O", "isotope": "75As", "quadrupole_coupling_size_MHz": 66.8, "highest_NQR_line_MHz": 33.7}, "Te": {"Vzz_1e21_V_per_m2": -52.6, "asymmetry": 0.19}, "O1": {"Vzz_1e21_V_per_m2": 12.2, "asymmetry": 0.6, "isotope": "17O", "quadrupole_coupling_size_MHz": 7.55, "highest_NQR_line_MHz": 2.13}, "O2": {"Vzz_1e21_V_per_m2": 13.9, "asymmetry": 0.02, "isotope": "17O", "quadrupole_coupling_size_MHz": 8.58, "highest_NQR_line_MHz": 2.57}, "O3": {"Vzz_1e21_V_per_m2": 12.1, "asymmetry": 0.55, "isotope": "17O", "quadrupole_coupling_size_MHz": 7.46, "highest_NQR_line_MHz": 2.13}, "O4": {"Vzz_1e21_V_per_m2": 13.6, "asymmetry": 0.45, "isotope": "17O", "quadrupole_coupling_size_MHz": 8.42, "highest_NQR_line_MHz": 2.44}, "O5": {"Vzz_1e21_V_per_m2": 13.1, "asymmetry": 0.51, "isotope": "17O", "quadrupole_coupling_size_MHz": 8.11, "highest_NQR_line_MHz": 2.32}}}, "ground_state": {"method": "r²SCAN", "program": "dft", "energy_above_hull_meV_per_atom": 0, "magnetic_order": "none"}, "notes_on_the_results": {"notes": ["By Löwdin's projections, As's p orbital along the axis of Vzz holds 0.65 electrons, and the two across it 0.68 each on average. These counts move charge from anions to cations, so they compare only between sites with like neighbours, and to about 0.03 electron. In our tests an imbalance of under 0.2 electron followed the gradient poorly.", "Where the asymmetry is near 1, Vzz's sign and axis say little."]}, "run_times": {"this_property": ["r²SCAN single point with electric field gradients (16 atoms, 210 k-points): 14 s on 16 vCPUs (Intel Xeon).", "r²SCAN single point (16 atoms, 210 k-points): 12 s on 16 vCPUs (AMD EPYC).", "Together these used 6.9 vCPU-minutes."]}}